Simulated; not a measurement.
{"formula": "Ca3Ge2P4", "space_group": "P2_1/c", "property": "surface energy and band edges", "of": {"face": "(1 0 -1)", "termination": "Ge, with GeP at 0.51 Å beneath it as cut"}, "method": {"name": "r²SCAN on a slab, with HSE06 for the band edges that are marked so", "program": "dft", "known_error": "In our tests on ten faces, ionisation energies were on average 0.4 eV off in HSE06 and 0.8 in r²SCAN, and up to 1.1 and 1.7 too low (MgO), and seven faces' affinities 0.3 and 0.4 eV off on average, and up to 0.9 and 1.2; the surface energy is untested."}, "notes": ["The cut breaks 8.6 Ca–P (2.92 to 3.03 Å) and 2.9 Ge–P (2.36 to 2.39 Å) bonds per nm², for the two new faces together.", "The slab is bare and stoichiometric. A learned potential (PET-OMat) chose its cut and starting positions, from which r²SCAN relaxed it, with its middle held. A reconstruction may have been missed."], "structure": {"cell": {"a": 7.127, "b": 17.474, "c": 7.056, "beta": 111.73}, "sites": [["Ca", "4e", 0.2157, 0.1831, 0.0117], ["Ca", "4e", 0.2571, 0.0607, 0.5115], ["Ca", "4e", 0.2622, 0.5596, 0.5043], ["Ge", "4e", 0.2092, 0.6259, 0.0303], ["Ge", "4e", 0.3187, 0.742, 0.9158], ["P", "4e", 0.0049, 0.5592, 0.7502], ["P", "4e", 0.0367, 0.6852, 0.224], ["P", "4e", 0.4905, 0.1974, 0.7731], ["P", "4e", 0.4998, 0.5661, 0.2448]], "relaxed_in": "r²SCAN", "starting_structure": "a measured one from the Crystallography Open Database", "slab": {"atoms": 108, "thickness_A": 17.6, "surface_cell": {"a": 7.96, "b": 17.47, "gamma": 90.0}}}, "values": {"surface_energy_J_per_m2": 0.59, "ionisation_energy_eV": 4.21, "electron_affinity_eV": 3.22, "ionisation_energy_hse06_eV": 4.39, "electron_affinity_hse06_eV": 3.02, "gap_at_face_eV": 1.0, "tensile_surface_stress_averaged_over_directions_N_per_m": 0.6, "outer_atoms_move_out_from_slab_middle_A": {"Ge": -0.59}}, "ground_state": {"method": "r²SCAN", "program": "dft", "energy_above_hull_meV_per_atom": 0, "magnetic_order": "none"}, "notes_on_the_results": {"notes": ["The remaining notes are on the crystal's structure and ground state.", "At its size, the gap in r²SCAN is typically 20 to 40% too narrow, by our tests, and can be under half the real one."]}, "run_times": {"this_property": ["The learned potential PET-OMat, first guess at the structure, which DFT may not use (36 atoms): 18 s on 4 vCPUs (AMD EPYC).", "The learned potential PET-OMat, screening and relaxations of candidate slabs, 4 runs: from 59 s (at most 128 atoms, 1 face) to 7.8 min (at most 128 atoms, 13 faces) on 16 vCPUs, summing to 12 min.", "r²SCAN relaxation in a fixed cell, 6 runs (cell with vacuum): from 12 s (36 atoms, 9 k-points, 4 steps) to 3.5 min (108 atoms, 8 k-points, 6 steps) on 16 vCPUs, summing to 6.4 min.", "r²SCAN single point, 11 runs: from 10 s (72 atoms, 2 k-points, cell with vacuum) to 1.9 min (108 atoms, 8 k-points, cell with vacuum) on 16 vCPUs, summing to 7.4 min.", "r²SCAN single point (36 atoms, 4 k-points, cell with vacuum): 33 s on 4 vCPUs (Intel Xeon).", "r²SCAN single point with band energies, 4 runs: from 7 s (36 atoms, 20 k-points, bands at 1 k-point) to 3.6 min (108 atoms, 6 k-points, bands at 17 k-points, cell with vacuum) on 16 vCPUs, summing to 7.6 min.", "r²SCAN single point with band energies (36 atoms, 10 k-points, bands at 1 k-point): 33 s on 4 vCPUs (Intel Xeon).", "HSE06 single point (36 atoms, 12 k-points): 29 s on 32 vCPUs (Intel Xeon).", "HSE06 single point, 3 runs (cell with vacuum): from 51 s (36 atoms, 4 k-points) to 6.2 min (72 atoms, 3 k-points) on 16 vCPUs, summing to 8.2 min.", "Together these used 12 vCPU-hours.", "These runs were for 3 cuts of its faces together."]}}